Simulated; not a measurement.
{"formula": "FeZn", "space_group": "P4/mmm", "property": "relaxed structure and formation energy", "method": {"name": "r²SCAN", "program": "dft", "known_error": "On magnetic metals in our tests, it missed measured formation enthalpies by 0.08 eV per atom and volumes by 2% on average. Its competing phases and elements may have used any of our builds. Put on one zero, their energies agreed within 0.13 meV per atom in nine of ten, but about one magnetic run in fifty ended in another state."}, "notes": ["A learned potential took the relaxation's first steps, and DFT finished it. No distortion of lower symmetry was looked for, except any that an order of spins or orbitals brings, so the crystal may be unstable against one.", "The hull is built from a list of measured and predicted phases of these elements, in the same method. Most of those were relaxed by a learned potential and then loosely by DFT, which in a few left the potential's cell as it was.", "In our tests the cohesive energies of 22 transition metals missed by 0.4 eV per atom on average, and a compound carries its elements' errors in proportion.", "The states at the Fermi level are averaged over about 0.1 eV.", "The formation energy is relative to ferromagnetic bcc Fe and hcp Zn.", "The relaxed crystal is itself among the listed phases, one from the Materials Project.", "r²SCAN puts the magnetic metals Cr, Fe and Co too low in energy beside many of their compounds, so one that has been made can seem unstable, most of all where that element is among its competing phases. In our tests, the formation energies of CoSb, Co₂P, Zr₂Co, HfCo₂, FeGe, FeSi and Cr₃Si lay about 0.1 to 0.2 eV per atom above measured ones, but those of Pt's alloys with Cr or Fe (CrPt₃, FePt, FePt₃ and Fe₃Pt) lay about as far below.", "r²SCAN can give a metal moments that are too large, or that the real one lacks, and can choose the wrong order."], "structure": {"cell": {"a": 2.536, "c": 3.892}, "sites": [["Fe", "1a", 0, 0, 0], ["Zn", "1d", 0.5, 0.5, 0.5]], "relaxed_in": "r²SCAN", "before_relaxation": {"source": "a calculated one from the Materials Project", "space_group": "P4/mmm", "cell": {"a": 2.542, "c": 3.87}, "sites": [["Fe", "1a", 0, 0, 0], ["Zn", "1d", 0.5, 0.5, 0.5]]}}, "values": {"formation_energy_eV_per_atom": -0.012, "energy_above_hull_meV_per_atom": 10, "cohesive_energy_eV_per_atom": 3.08, "band_gap_eV": 0.0, "states_at_fermi_level_per_eV_per_atom": 0.4, "unenhanced_sommerfeld_coefficient_mJ_per_K2_per_mol_of_atoms": 0.93, "density_g_per_cm3": 8.04, "volume_Å3_per_atom": 12.51, "magnetic_order": "ferromagnetic", "kind_of_order_is_decided_in_this_method": true, "net_moment_μB_per_formula_unit": 2.52, "dimensions_of_bonding": 3, "is_polar": false, "nearest_neighbours_Å": {"Fe–Fe": 2.54, "Zn–Zn": 2.54}, "neighbours": {"Fe": "4 Fe at 2.54 Å and 8 Zn at 2.65 Å [cuboctahedron]", "Zn": "4 Zn at 2.54 Å and 8 Fe at 2.65 Å [cuboctahedron]"}, "lowest_mixture_of_other_formulas": [{"formula": "Fe4Zn9", "space_group": "I-43m", "share_of_atoms": 0.722, "formation_energy_eV_per_atom": -0.031, "structure_is_from": "the Materials Project"}, {"formula": "Fe", "share_of_atoms": 0.278}], "energy_above_that_mixture_meV_per_atom": 10}, "notes_on_the_results": {"notes": ["Learned potentials relaxed some other structures of this formula and put them higher, and DFT didn't calculate them. The nearest is in space group Pm-3m, and is estimated to lie about 135 meV per atom higher."]}, "run_times": {"relaxation_and_ground_state": ["r²SCAN single point (2 atoms, 384 k-points, spin-polarised): 3 s on 4 vCPUs (AMD EPYC 9R45).", "r²SCAN relaxation (2 atoms, 3,528 k-points, spin-polarised, 5 steps): 13 s on 4 vCPUs (Intel Xeon Platinum 8488C).", "r²SCAN relaxation (2 atoms, 8,112 k-points, spin-polarised, 5 steps): 14 s on 16 vCPUs (Intel Xeon).", "r²SCAN single point, 11 runs (light settings): from 5 s (2 atoms, 2,016 k-points) to 15 s (8 atoms, 576 k-points, spin-polarised) on 4 vCPUs (AMD EPYC), summing to 1.8 min.", "r²SCAN single point (8 atoms, 2,028 k-points, spin-polarised): 14 s on 16 vCPUs (AMD EPYC).", "r²SCAN relaxation (4 atoms, 726 k-points, spin-polarised, 6 steps): 12 s on 4 vCPUs (AMD EPYC).", "r²SCAN relaxation, 6 runs (spin-polarised): from 9 s (8 atoms, 484 k-points, 5 steps) to 18 s (4 atoms, 3,888 k-points, 6 steps) on 16 vCPUs (AMD EPYC), summing to 87 s.", "r²SCAN single point with band energies (2 atoms, 8,112 k-points, bands at 655 k-points, spin-polarised): 12 s on 4 vCPUs (AMD EPYC 9R45).", "Together these used 40 vCPU-minutes."]}}